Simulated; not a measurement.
{"formula": "C", "space_group": "Fd-3m", "property": "phonon-limited carrier mobility", "of": {"carriers": "electrons"}, "method": {"name": "Iterated Boltzmann equation with all phonons and electron–phonon matrix elements in PBEsol at the structure given, dipoles and quadrupoles included, on bands that our own script fitted to HSE06's, without spin–orbit coupling", "program": "ABINIT 10.8.3, and our DFT code for HSE06's bands", "known_error": "It leaves out defects, dopants and two-phonon scattering, and in our tests on ten mobilities it gave 0.7 to 3.2 times the measured value, and typically 1.7 times."}, "notes": ["The remaining notes are on the crystal's structure and ground state.", "A real form can lie above another if it is made at high pressure or temperature. DFT can also misrank two forms, as r²SCAN puts rutile above anatase, and hcp Co above bcc.", "The gap in r²SCAN is typically 20 to 30% too narrow, by our tests."], "caution": "Some of these results are doubtful; see the notes after them.", "values": {"drift_mobility_300K_cm2_per_V_s": 2700, "weighted_mobility_300K_cm2_per_V_s": 5500, "diffusion_coefficient_300K_cm2_per_s": 70, "momentum_relaxation_time_300K_fs": 580, "acoustic_branches_share_of_resistance_to_nearest_5_percent": 70, "conductivity_mass_300K_in_electron_masses": 0.38, "density_of_states_mass_of_all_valleys_300K_in_electron_masses": 1.6, "effective_density_of_states_300K_1e19_per_cm3": 5.1, "modelled_seebeck_coefficient_at_1e18_per_cm3_300K_microvolt_per_K": -490, "modelled_highest_power_factor_300K_microwatt_per_cm_K2": 500, "electronic_permittivity": 5.3, "static_permittivity": 5.3}, "structure": {"origin_choice": 2, "cell": {"a": 3.56}, "sites": [["C", "8a", 0.125, 0.125, 0.125]], "relaxed_in": "r²SCAN", "starting_structure": "a measured one from the Crystallography Open Database"}, "measured": ["The measured static permittivity is about 5.7 (quoted by Cardona, arXiv:cond-mat/0109450, 2001).", "The measured electronic permittivity is 5.7, at 300 K (quoted by Skelton et al., arXiv:2005.00277, 2020).", "A static permittivity can change greatly with temperature where a phonon is soft."], "ground_state": {"method": "r²SCAN", "program": "our DFT code", "energy_above_hull_meV_per_atom": 113, "magnetic_order": "none"}, "notes_on_the_results": {"notes": ["The power factor isn't converged with the carriers' mesh of wavevectors.", "The electrons lie in six valleys near k = (0.73, 0, 0) in the cell's reciprocal vectors. The valleys' places and number are PBEsol's.", "The permittivities are PBEsol's, with its gap widened by 1.25 eV, as much as HSE06 widens it between PBEsol's edges. The atoms' motion adds next to nothing to the permittivity, so the optical phonons set up almost no electric field.", "The Seebeck coefficient and the power factor are from a model with these carriers alone, in which the conductivity is a power of the energy, fitted to the Boltzmann equation's solution. The power factor is the highest within the doping that the model covers, at about 4 × 10¹⁹ per cm³. The model leaves out scattering by dopants, screening by their carriers, and phonon drag. In our tests on 19 samples of seven crystals, within the doping that it covers, it gave 0.3 to 1.4 times the measured Seebeck coefficients, and typically 0.8 times. It gave 1.2 to 6 times four measured power factors. Whether a crystal with so wide a gap can be doped that far isn't calculated. With a third as many wavevectors the power factor is 54% higher, so it isn't converged and is probably too high.", "With PBEsol's own bands (conductivity mass 0.41 mₑ) and electronic permittivity (5.8), the mobility would be about 0.85 times as high. With a third as many wavevectors for the carriers, the mobility is 6% higher.", "The remaining notes are on the crystal's structure and ground state.", "Another structure of this formula, a measured one (COD 1200018) in space group R-3m, whose strongest bonds, judged by their lengths, form layers, lies 113 meV per atom below the crystal."]}, "run_times": {"this_property": ["ABINIT, PBEsol search for band valleys with its ground state (2 atoms): 20 s on 32 vCPUs (Intel Xeon).", "ABINIT, PBEsol DFPT electron–phonon coupling with its ground state and iterative Boltzmann mobilities (2 atoms, 6×6×6 q-mesh, k-meshes up to 60×60×60 near the band edge): 7.0 min on 32 vCPUs (AMD EPYC)."]}}